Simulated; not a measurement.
{"conductor": "Re (hcp)", "boundary": "(20-25)[1-210] symmetric tilt boundary", "disorientation_deg": 73, "series": ["The resistance of grain boundaries in Re (hcp): symmetric tilt about [1-210]", "The resistance of the (20-25)[1-210] symmetric tilt boundary in hcp conductors"], "method": "Landauer transmission at zero bias between two semi-infinite perfect crystals, from plane-wave PAW DFT in our DFT code, in r²SCAN, PBEsol, LAK (the meta-GGA of Lebeda, Aschebrock and Kümmel) and PBEsol+SOC (with spin–orbit coupling), all on one structure. The junction's potential comes from a slab of 152 atoms, with about 15 Å or more of each crystal, k-points that span 38 Å or more, a Gaussian smearing of 0.1 eV and no search for lower electronic states. Each crystal's potential comes from a bulk run of its own. The plane waves fade out smoothly around 420 eV in r²SCAN, 330 eV in PBEsol, 570 eV in LAK and 330 eV in PBEsol+SOC. The conductance per area, G, is averaged over the electrons' energies at 300 K, with the atoms at rest, and is summed over 841 inequivalent k-points in r²SCAN, which the program refined. With G₁ and G₂ the perfect crystals' ballistic conductances, the specific resistance is 1/G − (1/G₁ + 1/G₂)/2, a formula that takes the arriving electrons' directions to be randomised. 1 fΩ m² is 10⁻¹⁵ Ω m². In r²SCAN, PBEsol, LAK and PBEsol+SOC we left out the program's second self-consistent run, at 300 K and on refined k-points.", "structure_found_by": "The clean boundary is flat, ordered and at 0 K. 1,107 trials on interatomic potentials, ranked by the learned potential PET-MAD, proposed its forms. r²SCAN relaxed the best in a periodic bicrystal, whose boundaries are about 12 Å apart, and this is the lowest that ended soundly, or the simplest that ties with it. It was then set between two perfect crystals at r²SCAN's lattice, which were held at the offset of that bicrystal's grains, and r²SCAN relaxed the 24 Å between them again, in a slab with about 7 Å or more of each.", "tests": "On 15 ordered grain boundaries in 11 conductors, 25 Å of each crystal in the slab changed the resistance by at most 0.5%. Relaxing a region about 10 Å thicker around each of those boundaries changed its resistance by at most 2%. As a second code, SIESTA with TBtrans repeated 200 of our smaller ordered boundaries in PBEsol, on the same structures and by the same formula. Of those, 95 had a guest, and 183 were drawn at random. It gave no result on 2 more. Our DFT code's whole resistance differed from SIESTA's by a median 1.3%, and by at most 20%.", "lab_check": "This method missed its lab check. As a share of what measured polycrystals show for each boundary crossed, which is itself uncertain by up to twofold, the median resistance of clean coincidence boundaries was about 90% in Al, 20% in Cu and 20% in Ni. Against less certain measurements it was about 50% in Au and 80% in Mo. Aluminium's coherent twin resisted 9 times as much as in its one measurement, in each of two programs. Earlier studies by this method missed too, as real boundaries in bulk metals resisted more than the calculated ones.", "doubts": ["Some of these results are doubtful; see the notes after them."], "results": {"r²SCAN": {"specific_resistance_fOhm_m2": 0.892, "conductance_per_fOhm_m2": 0.6141, "perfect_crystal's_ballistic_conductance_per_fOhm_m2": 1.36, "percent_of_channels_reflected": 54.8, "program's_estimate_of_the_k_sum's_error_in_the_conductance_percent": 0.8}, "PBEsol": {"specific_resistance_fOhm_m2": 0.844, "conductance_per_fOhm_m2": 0.6387, "perfect_crystal's_ballistic_conductance_per_fOhm_m2": 1.39, "percent_of_channels_reflected": 53.9, "program's_estimate_of_the_k_sum's_error_in_the_conductance_percent": 0.8}, "LAK": {"specific_resistance_fOhm_m2": 0.997, "conductance_per_fOhm_m2": 0.5642, "perfect_crystal's_ballistic_conductance_per_fOhm_m2": 1.29, "percent_of_channels_reflected": 56.2, "program's_estimate_of_the_k_sum's_error_in_the_conductance_percent": 0.9}, "PBEsol+SOC": {"specific_resistance_fOhm_m2": 1.17, "conductance_per_fOhm_m2": 0.4625, "perfect_crystal's_ballistic_conductance_per_fOhm_m2": 1.01, "percent_of_channels_reflected": 54.0, "program's_estimate_of_the_k_sum's_error_in_the_conductance_percent": 0.9}}, "range_across_methods_as_percent_of_their_mean": 33.2, "resistivity_that_one_such_boundary_across_a_line_every_10_nm_would_add_uOhm_cm": {"r²SCAN": 8.92, "PBEsol": 8.44, "LAK": 9.97, "PBEsol+SOC": 11.7}, "copper_calculated_likewise": {"boundary": "Σ5 (210)[001] symmetric tilt boundary", "specific_resistance_fOhm_m2": {"r²SCAN": 0.142, "PBEsol": 0.14, "LAK": 0.146}, "this_boundary's_over_that": {"r²SCAN": 6.3, "PBEsol": 6.0, "LAK": 6.8}}, "the_boundary": {"about": "In r²SCAN, for the clean boundary in the periodic bicrystal. A bond joins atoms within 3.32 Å. An atom is disturbed if its neighbours lie, as a root mean square, over a tenth of the shortest bond from their places in either grain.", "lattice_constants_A": [2.758, 2.758, 4.462], "energy_J_m2": 1.244, "excess_volume_A3_per_A2": 0.13, "repeat's_area_A2": 41.1, "the_boundary's_plane_is": "no mirror or glide plane", "disturbed_atoms_per_nm2": 34.0, "net_bonds_missing_per_nm2": 7.3, "shortest_distances_A": {"bicrystal": {"Re–Re": 2.49}, "bulk": {"Re–Re": 2.74}}}, "its_electrons": {"method": "r²SCAN", "percent_reflected_at_0.15_eV_below_the_Fermi_level_at_it_and_0.15_eV_above": [55, 55, 54], "least_and_most_Bader_charge_e": {"between_the_crystals": {"Re": [-0.12, 0.06]}, "in_the_lower_crystal": {"Re": 0.0}}}, "structure": {"repeat_in_the_plane_A": [[2.7583, 0.0, 0.0], [-1.3791, 14.9093, 0.0]], "lower_crystal": {"fills_the_heights_below_A": 0.046, "vectors_A": [[-2.7583, 0.0, 0.0], [1.3791, -14.9093, 0.0], [0.0, -6.4978, 0.7149]], "atoms_A": [["Re", 0.705, 8.626, 6.063], ["Re", 2.085, 10.599, 4.752]]}, "atoms_between_A": [["Re", 0.705, 0.969, 0.335], ["Re", 0.704, 4.854, 0.462], ["Re", -0.674, 9.381, 1.066], ["Re", -0.675, 13.256, 1.182], ["Re", 2.085, 2.882, 1.771], ["Re", 2.083, 6.776, 1.901], ["Re", 0.704, 11.296, 2.493], ["Re", 2.086, 0.27, 2.607], ["Re", 0.704, 4.812, 3.184], ["Re", 0.702, 8.685, 3.333], ["Re", -0.676, 13.203, 3.911], ["Re", 0.711, 2.193, 4.037], ["Re", 2.079, 6.715, 4.65], ["Re", -0.682, 10.574, 4.775], ["Re", 2.092, 0.218, 5.322], ["Re", 2.082, 4.14, 5.429], ["Re", 0.69, 8.623, 6.106], ["Re", 0.7, 12.486, 6.189], ["Re", 0.734, 2.112, 6.776], ["Re", 0.696, 6.073, 6.96], ["Re", -0.688, 10.53, 7.501], ["Re", -0.673, 14.426, 7.571], ["Re", 2.108, 4.078, 8.066], ["Re", -0.699, 7.956, 8.434], ["Re", 0.699, 12.389, 8.898], ["Re", 2.093, 1.441, 9.06], ["Re", 0.628, 6.093, 9.737], ["Re", 0.673, 9.847, 9.886], ["Re", 0.861, 3.545, 10.224], ["Re", -0.679, 14.26, 10.219], ["Re", -0.701, 11.84, 11.267], ["Re", -0.718, 7.89, 11.293], ["Re", 0.635, 1.417, 11.59], ["Re", 2.081, 3.924, 12.453], ["Re", 0.681, 13.926, 12.568], ["Re", 0.675, 9.892, 12.622], ["Re", 0.683, 6.13, 12.847], ["Re", 2.037, 1.597, 13.762], ["Re", -0.701, 11.97, 13.977], ["Re", -0.702, 8.084, 14.101], ["Re", 0.684, 3.725, 14.746], ["Re", -0.71, 14.517, 14.873], ["Re", 0.676, 10.056, 15.424], ["Re", 0.672, 6.273, 15.611], ["Re", 2.059, 1.716, 16.289], ["Re", 0.675, 12.673, 16.298], ["Re", -0.704, 8.165, 16.893], ["Re", 2.054, 4.311, 17.036], ["Re", -0.704, 14.667, 17.625], ["Re", -0.704, 10.787, 17.728], ["Re", 0.676, 6.273, 18.345], ["Re", 0.675, 2.408, 18.504], ["Re", 0.675, 12.751, 19.036], ["Re", 0.675, 8.881, 19.161], ["Re", 2.055, 4.367, 19.787], ["Re", 2.054, 0.465, 19.889], ["Re", -0.704, 10.846, 20.472], ["Re", 2.054, 6.981, 20.612], ["Re", 0.675, 2.448, 21.219], ["Re", -0.704, 13.469, 21.322], ["Re", 0.674, 8.95, 21.916], ["Re", 0.675, 5.063, 22.041], ["Re", 2.054, 0.527, 22.629], ["Re", 0.674, 11.559, 22.748], ["Re", 2.054, 7.037, 23.352], ["Re", 2.054, 3.151, 23.476], ["Re", -0.705, 13.521, 24.057], ["Re", -0.705, 9.645, 24.181]], "upper_crystal": {"fills_the_heights_above_A": 24.481, "vectors_A": [[2.7583, 0.0, 0.0], [-1.3791, 14.9093, 0.0], [0.0, 6.4978, 0.7149]], "atoms_A": [["Re", 0.674, 6.284, 18.345], ["Re", -0.705, 4.31, 17.034]]}}, "notes_on_the_results": {"doubts": ["Few or none of the search's random starts led straight to this form, so a lower one may well exist."]}, "run_times": ["r²SCAN relaxation between two leads, in our DFT code (108 atoms): 22 s on one H100.", "r²SCAN transmission in our DFT code (152 atoms): 383 s on one H100.", "PBEsol transmission in our DFT code (152 atoms): 435 s on one H100.", "LAK transmission in our DFT code (152 atoms): 376 s on one H100.", "PBEsol+SOC transmission in our DFT code (152 atoms): 3,199 s on one H100."]}